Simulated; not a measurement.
{"formula": "Ti3TcRh2", "space_group": "P4/mmm", "property": "electric field gradients and quadrupole couplings", "method": {"name": "r²SCAN", "program": "dft", "known_error": "In our tests on 74 crystals, 83 quadrupole couplings of various elements lay typically 10% from the measured ones, and within 25% four times in five, though small ones can be far off."}, "notes": ["The gradients are for atoms at rest. Vzz is the tensor's principal value of largest size. A coupling is the size of eQVzz/h, for the isotope's tabulated quadrupole moment Q (Stone, IAEA, INDC(NDS)-0833, 2021). A site's number counts its element's sites in the structure's order."], "caution": "Some of these results are doubtful; see the notes after them.", "structure": {"cell": {"a": 3.106, "c": 9.161}, "sites": [["Ti", "1a", 0, 0, 0], ["Ti", "2g", 0, 0, 0.3397], ["Tc", "1d", 0.5, 0.5, 0.5], ["Rh", "2h", 0.5, 0.5, 0.1624]], "relaxed_in": "r²SCAN", "starting_structure": "a calculated one from the Open Quantum Materials Database"}, "values": {"sites": {"Ti1": {"Vzz_1e21_V_per_m2": 0.92, "asymmetry": 0.0, "Vzz_axis": "along c", "isotope": "49Ti", "quadrupole_coupling_size_MHz": 5.49, "highest_NQR_line_MHz": 1.18}, "Ti2": {"Vzz_1e21_V_per_m2": 0.19, "asymmetry": 0.0, "Vzz_axis": "along c (towards a neighbouring Ti)", "isotope": "49Ti", "quadrupole_coupling_size_MHz": 1.12, "highest_NQR_line_MHz": 0.241}, "Tc": {"Vzz_1e21_V_per_m2": 6.98, "asymmetry": 0.0, "isotope": "99Tc", "quadrupole_coupling_size_MHz": 21.8, "highest_NQR_line_MHz": 3.63}, "Rh": {"Vzz_1e21_V_per_m2": -4.94, "asymmetry": 0.0}}}, "ground_state": {"method": "r²SCAN", "program": "dft", "energy_above_hull_meV_per_atom": 5, "magnetic_order": "none"}, "notes_on_the_results": {"notes": ["At Tc and Rh, a coarser mesh of k-points may change the gradient by up to a quarter, or by 0.04 × 10²¹ V/m² where it is small."]}, "run_times": {"this_property": ["r²SCAN single point with electric field gradients (6 atoms, 4,332 k-points): 24 s on 16 vCPUs (Intel Xeon).", "r²SCAN single point with electric field gradients (6 atoms, 2,000 k-points): 66 s on 4 vCPUs (Intel Xeon).", "Together these used 11 vCPU-minutes."]}}